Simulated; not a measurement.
{"formula": "UPt2Ge2", "space_group": "P4/nmm", "property": "plasma frequency and Fermi velocity", "method": {"name": "r²SCAN", "program": "The DFT code and BoltzTraP2 26.3.1", "known_error": "In our tests on 28 metals, its plasma frequencies missed the measured ones by 13% in the median and were mostly too high, most of all in the magnets Fe and FeSn, at 1.7 and 2.6 times the measured."}, "notes": ["BoltzTraP2 interpolated the bands from 4650 irreducible k-points. The sums over the Fermi surface are at 300 K, without spin–orbit coupling. The plasma frequency is Drude's, unscreened. All electrons are taken to have one mean free path λ, which isn't calculated. Correlations that make electrons heavier are left out.", "In reality an actinide's 5f bands are much changed by spin–orbit coupling and by correlation, which are left out, so these figures are only a rough guide wherever those bands reach the Fermi level.", "These are the figures of the magnetic order that is given, and can change much with that order.", "The remaining notes are on the crystal's structure and ground state.", "A partly filled 5f shell has several states in r²SCAN, and a calculation can end in one that is up to 0.1 eV per atom above the lowest, with another gap and another ranking of the magnetic orders. In our tests, r²SCAN's volumes for metals with moments on uranium ran from 4% too small to 7% too large.", "DFT can miss strong correlation in the 5f bands of uranium, so the real states at the Fermi level may be quite different.", "r²SCAN can give a metal moments that are too large, or that the real one lacks, and can choose the wrong order."], "caution": "The crystal's structure or ground state is in some doubt; see the notes after the results.", "values": {"plasma_frequency_eV": 3.13, "rms_fermi_velocity_1e5_m_per_s": 3.99, "resistivity_times_mean_free_path_1e-16_ohm_m2": 21.5, "lowest_plasma_frequency_eV": 2.23, "highest_plasma_frequency_eV": 3.5, "resistivity_times_mean_free_path_along_best_axis_1e-16_ohm_m2": 18.0, "resistivity_times_mean_free_path_along_worst_axis_1e-16_ohm_m2": 35.5}, "structure": {"origin_choice": 2, "cell": {"a": 4.388, "c": 9.754}, "sites": [["U", "2c", 0.25, 0.25, 0.2507], ["Pt", "2a", 0.75, 0.25, 0], ["Pt", "2c", 0.25, 0.25, 0.6202], ["Ge", "2b", 0.75, 0.25, 0.5], ["Ge", "2c", 0.25, 0.25, 0.8694]], "relaxed_in": "r²SCAN", "starting_structure": "a calculated one from the Materials Project"}, "ground_state": {"method": "r²SCAN", "program": "dft", "energy_above_hull_meV_per_atom": 12, "magnetic_order": "antiferromagnetic"}, "notes_on_the_results": {"notes": ["The plasma frequency is 3.50 eV in the ab plane and 2.23 along c, with a root mean square of 3.13. On their own k-mesh, these sums have 0.44 states per eV and atom at the Fermi level.", "The resistivity times λ is 18.0 × 10⁻¹⁶ Ω m² in the ab plane and 35.5 along c, with a harmonic mean of 21.5.", "The remaining notes are on the crystal's structure and ground state.", "The crystal lies 12 meV per atom above another structure of this formula, one from our own calculations in space group P2_1/c.", "The ground state's moments on uranium are the spins alone, without the orbital moments that spin–orbit coupling brings. The real moments on uranium, and their order, may be quite different, and in many such metals they vanish.", "In its magnetic order, a distortion strains the crystal by up to 0.5%, which is averaged out in the structure that is given."]}, "run_times": {"this_property": ["r²SCAN single point with band energies, 25 runs (20 atoms, 240 k-points, spin-polarised): from 77 s (bands at 50 k-points) to 12 min (bands at 340 k-points) on 16 vCPUs (AMD EPYC), summing to 1.8 h.", "BoltzTraP2, band interpolation and Boltzmann transport, 5 runs (20 atoms): from 3 s (22 bands, 50 irreducible k-points) to 25 s (22 bands, 1,694 irreducible k-points) on 4 vCPUs (AMD EPYC), summing to 43 s.", "BoltzTraP2, band interpolation and Boltzmann transport (20 atoms, 22 bands, 4,650 irreducible k-points): 76 s on 32 vCPUs (AMD EPYC).", "Together these used 30 vCPU-hours."]}}